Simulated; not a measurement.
{"material": "amorphous SiO₂/largely crystalline HfO₂ with an oxide layer of 50% La and 50% Pm", "family": "dipole layers between amorphous silica and largely crystalline hafnia", "design": {"dopant": "La", "codopant": "Pm", "share": 50}, "added_cations_1e14_per_cm2": {"La": 3.63, "Pm": 3.63}, "method": "Learned potentials made this structure. NEP89 quenched the two films, and PET-MAD relaxed them, and then, with every mass set to 25 u, melted the middle of the stack at 5000 K, held it at 3200 K for 4.5 ps, cooled it to 1400 K in 9 ps and then to 100 K, and relaxed it. r²SCAN in our DFT code at 500 eV (PAW, Γ point, dipole correction) then relaxed it for up to 12 steps, towards 0.12 eV/Å. Atoms tagged 0 stayed where the potentials put them, and those tagged 2 moved as one body. The undoped stacks' and crystalline oxides' values were calculated beforehand in our DFT code, with the same PAW files. A threshold shift is the vacuum step of a blank, which is the same stack with a layer of HfO₂, less this stack's. The learned potential is poor for open 4f shells, so it melted La in place of Pm, and only the DFT relaxation tells the two apart. There Pm is trivalent, with its 4f electrons held in the core, so their levels are left out of the gap.", "check_against_measurements": "This method missed its check: for six elements, differences between mean shifts were 0.32 V off, where 0.25 was allowed and predicting no change gives 0.44. That supports a large change's direction, and not its size. The other quantities are unchecked. No measured shift was compared for Pm.", "limits": "There is no silicon channel, gate metal or fixed charge, and the layer was put at the interface by hand. The potentials have no explicit long-range electrostatics. PET-MAD's energies favour large dipoles more than r²SCAN's do, so it probably exaggerates differences between layers. The slab's free faces can set its gap. The melt's height is fixed by an assumed volume for each oxide, which the added thickness mostly repeats.", "note": "This is one small glass. Its step scatters from glass to glass by 0.6 to 1.2 V, depending on the layer, so only the mean of many is a prediction. A state's shares are as our DFT code divides it among the atoms, and another division would give other shares.", "caution": "Some of these results are doubtful; see the notes after them.", "zero_of_the_shifts": "The blank only adds HfO₂ to HfO₂, which should shift nothing, yet its vacuum step lies 0.26 ± 0.05 V from that of the stack with no layer, for an unknown cause. So the zero of these shifts is unsure by about that much, and those from the blank were mostly more negative than the measured ones.", "threshold_shift_of_all_cells_V": {"mean": -0.675, "standard_error": 0.064, "cells": 128, "mean_from_the_stack_with_no_layer": -0.411}, "r2SCAN": {"vacuum_step_hafnia_less_silica_eV": -0.276, "slab_gap_eV": 3.558, "highest_filled_state_shares": {"O": 0.95, "Si": 0.0, "Hf": 0.05, "Pm": 0.0, "La": 0.0}, "lowest_empty_state_shares": {"O": 0.59, "Si": 0.11, "Hf": 0.02, "Pm": 0.23, "La": 0.05}, "threshold_shift_V": -1.342, "largest_force_left_eV_per_angstrom": 0.076, "dopants": {"La": {"effective_coordination_number": 5.57, "oxygen_bond_angstrom": 2.431, "share_of_its_oxygens_on_Si": 0.62, "share_of_its_oxygens_on_Hf": 0.52}, "Pm": {"effective_coordination_number": 5.39, "oxygen_bond_angstrom": 2.346, "share_of_its_oxygens_on_Si": 0.45, "share_of_its_oxygens_on_Hf": 0.55}}, "Si_O_Si_bridges": 38, "oxygens_on_one_Si": 20, "O_O_bonds": 0}, "structure_from_the_learned_potentials": {"cell_angstrom": [10.5, 10.5, 30.0], "elements": "O O O O Si O Si O O O O O Si O O Si Si Si O Si Si O O O Si O Si O O Si O O O Si O O O O O Si Si O O Si O O O O O Si Si O O O O O O Si Si O Si O O O Si Si O O Si O O Si O O Hf Hf O O O O O O O O O Hf Hf O Hf O Hf Hf Hf Hf O O Hf O Hf O O O O O O O O Hf Hf O Hf Hf Hf O O O Hf O O O O O O Hf O Hf O O O O O O Hf Hf O O O Hf O O O O Hf Hf Pm O O La O Pm O O O La O O O La Pm O La O Pm O", "tags": "10110000110111101011100100001110110111110001000101110100000011100101001011211212112221121211122221221211121222221122222121121111121221211112221211111111111111111111", "positions_angstrom": [[4.281, 8.744, 10.081], [8.443, 6.073, 8.028], [9.409, 3.194, 14.138], [5.363, 10.125, 12.207], [9.724, 2.888, 8.509], [2.887, 0.908, 8.214], [4.263, 3.494, 7.181], [10.034, 6.24, 6.018], [2.556, 6.932, 10.866], [9.134, 6.366, 10.517], [4.219, 4.968, 6.515], [0.992, 5.024, 13.61], [3.206, 1.845, 9.496], [0.105, 0.872, 12.226], [8.916, 5.276, 12.948], [7.697, 0.242, 6.039], [4.211, 2.175, 15.367], [8.454, 5.959, 6.395], [0.828, 9.222, 10.264], [10.217, 4.186, 13.145], [5.676, 5.87, 11.978], [3.634, 6.554, 8.376], [2.22, 6.694, 6.212], [7.026, 6.821, 12.159], [1.938, 1.7, 7.127], [7.77, 4.581, 5.804], [6.352, 8.117, 6.298], [4.83, 7.526, 6.154], [7.516, 4.322, 9.731], [6.134, 0.43, 13.426], [2.36, 5.663, 19.438], [3.028, 2.708, 6.425], [8.882, 8.848, 9.239], [8.736, 5.3, 9.379], [8.655, 2.882, 7.322], [9.583, 1.928, 9.878], [4.722, 1.858, 16.872], [6.17, 4.302, 12.099], [1.894, 2.031, 10.443], [0.323, 1.977, 11.094], [7.491, 9.409, 8.682], [9.236, 10.458, 5.595], [0.541, 7.594, 8.113], [8.616, 6.61, 12.007], [6.641, 9.567, 5.566], [3.904, 3.24, 8.774], [10.012, 4.357, 9.144], [6.592, 10.07, 9.909], [6.643, 8.289, 7.881], [3.826, 7.1, 9.928], [3.714, 5.2, 18.616], [9.472, 7.774, 12.695], [7.672, 0.173, 7.673], [6.168, 8.54, 18.753], [0.144, 10.117, 7.88], [0.609, 8.67, 5.711], [5.844, 3.1, 7.01], [0.024, 8.908, 8.961], [0.727, 7.261, 6.512], [7.322, 1.73, 5.487], [1.716, 1.444, 16.53], [4.716, 3.586, 14.784], [5.085, 6.23, 10.51], [1.306, 0.767, 5.955], [0.179, 10.134, 6.25], [5.11, 10.013, 10.604], [0.671, 2.4, 7.928], [2.171, 2.21, 17.862], [3.73, 6.478, 6.779], [7.495, 7.1, 5.752], [4.454, 1.05, 10.27], [7.357, 3.101, 6.393], [4.796, 6.46, 18.568], [2.345, 8.653, 19.889], [7.418, 7.075, 24.085], [6.362, 7.144, 17.1], [2.395, 7.619, 17.487], [8.566, 1.825, 24.513], [3.019, 4.986, 17.122], [8.892, 3.576, 22.7], [7.88, 3.333, 19.161], [10.242, 0.304, 18.622], [3.316, 5.322, 24.511], [0.918, 3.572, 22.507], [0.879, 8.824, 24.466], [0.851, 0.327, 20.411], [9.101, 1.915, 18.042], [8.567, 8.823, 24.513], [6.204, 3.776, 20.44], [6.167, 3.577, 22.5], [3.92, 8.504, 18.634], [3.804, 1.831, 18.934], [1.112, 7.17, 20.462], [7.418, 3.575, 24.087], [3.322, 8.829, 24.51], [6.126, 8.826, 24.454], [4.758, 8.827, 22.98], [10.106, 1.702, 20.872], [10.01, 8.826, 22.991], [3.321, 1.826, 24.509], [7.509, 5.312, 20.817], [3.637, 3.575, 22.692], [7.807, 8.467, 16.628], [8.018, 1.663, 16.417], [10.4, 8.829, 20.788], [3.642, 7.076, 22.7], [4.887, 8.659, 20.802], [4.757, 1.827, 22.98], [7.421, 0.074, 24.086], [0.877, 1.827, 24.468], [10.009, 1.826, 22.992], [2.171, 3.574, 24.09], [6.198, 10.252, 20.29], [7.536, 0.465, 18.84], [8.89, 7.078, 22.695], [6.121, 5.326, 24.457], [2.171, 7.075, 24.091], [6.168, 7.074, 22.498], [0.92, 7.078, 22.506], [7.079, 5.898, 15.671], [3.641, 0.078, 22.693], [5.42, 1.814, 20.574], [2.571, 1.264, 20.304], [2.176, 0.075, 24.092], [2.484, 7.876, 14.238], [6.362, 7.07, 20.419], [10.188, 4.186, 17.974], [4.529, 3.823, 19.002], [4.866, 8.384, 16.601], [0.873, 5.33, 24.458], [0.126, 1.642, 16.329], [8.564, 5.328, 24.51], [4.755, 5.325, 22.982], [8.995, 5.12, 19.417], [6.125, 1.828, 24.454], [7.558, 8.766, 20.766], [10.263, 5.517, 20.872], [1.088, 5.652, 17.602], [7.669, 6.513, 18.659], [8.894, 0.075, 22.701], [0.92, 0.074, 22.511], [6.169, 0.074, 22.5], [1.693, 8.566, 15.87], [10.005, 5.328, 22.986], [6.689, 2.58, 10.658], [6.94, 1.73, 12.832], [2.219, 10.39, 16.52], [3.037, 5.512, 14.55], [4.701, 6.117, 13.206], [9.035, 7.321, 15.022], [4.978, 0.959, 14.495], [2.58, 2.122, 15.26], [10.424, 9.195, 15.125], [6.244, 10.471, 16.7], [5.027, 5.403, 20.892], [0.564, 6.592, 15.949], [10.42, 6.85, 18.755], [9.447, 0.824, 14.402], [7.018, 3.944, 14.362], [7.183, 10.095, 14.308], [1.293, 8.245, 12.173], [0.042, 3.454, 11.737], [8.9, 8.872, 18.86], [4.605, 10.464, 18.749]]}, "structure_after_r2SCAN": {"cell_angstrom": [10.5, 10.5, 30.0], "elements": "O O O O Si O Si O O O O O Si O O Si Si Si O Si Si O O O Si O Si O O Si O O O Si O O O O O Si Si O O Si O O O O O Si Si O O O O O O Si Si O Si O O O Si Si O O Si O O Si O O Hf Hf O O O O O O O O O Hf Hf O Hf O Hf Hf Hf Hf O O Hf O Hf O O O O O O O O Hf Hf O Hf Hf Hf O O O Hf O O O O O O Hf O Hf O O O O O O Hf Hf O O O Hf O O O O Hf Hf Pm O O La O Pm O O O La O O O La Pm O La O Pm O", "tags": "10110000110111101011100100001110110111110001000101110100000011100101001011211212112221121211122221221211121222221122222121121111121221211112221211111111111111111111", "positions_angstrom": [[4.282, 8.785, 9.907], [8.443, 6.073, 8.028], [9.11, 3.074, 14.062], [5.29, 9.983, 12.145], [9.724, 2.888, 8.509], [2.887, 0.908, 8.214], [4.263, 3.494, 7.181], [10.034, 6.24, 6.018], [2.527, 7.13, 10.926], [9.014, 6.27, 10.474], [4.219, 4.968, 6.515], [0.964, 4.578, 13.926], [3.217, 1.855, 9.49], [0.199, 0.757, 12.191], [9.024, 5.29, 12.985], [7.697, 0.242, 6.039], [4.228, 1.941, 15.372], [8.454, 5.959, 6.395], [0.844, 9.277, 10.227], [10.137, 4.027, 13.24], [5.711, 5.774, 11.891], [3.634, 6.554, 8.376], [2.22, 6.694, 6.212], [7.042, 6.715, 12.174], [1.938, 1.7, 7.127], [7.77, 4.581, 5.804], [6.352, 8.117, 6.298], [4.83, 7.526, 6.154], [7.505, 4.134, 9.53], [6.075, 0.307, 13.349], [2.348, 5.294, 19.26], [3.028, 2.708, 6.425], [8.88, 8.848, 9.241], [8.669, 5.207, 9.334], [8.655, 2.882, 7.322], [9.599, 1.908, 9.878], [4.71, 1.496, 16.852], [6.235, 4.209, 11.834], [1.918, 2.039, 10.453], [0.338, 1.921, 11.104], [7.491, 9.409, 8.682], [9.236, 10.458, 5.595], [0.541, 7.594, 8.113], [8.638, 6.555, 11.976], [6.641, 9.567, 5.566], [3.904, 3.24, 8.774], [10.012, 4.357, 9.144], [6.602, 10.105, 9.895], [6.643, 8.289, 7.881], [3.757, 7.161, 9.93], [3.678, 4.771, 18.434], [9.461, 7.776, 12.585], [7.672, 0.173, 7.673], [6.174, 8.098, 18.665], [0.144, 10.117, 7.88], [0.609, 8.67, 5.711], [5.844, 3.1, 7.01], [0.024, 8.908, 8.961], [0.727, 7.261, 6.512], [7.322, 1.73, 5.487], [1.731, 1.2, 16.501], [4.794, 3.36, 14.85], [5.017, 6.296, 10.542], [1.306, 0.767, 5.955], [0.179, 10.134, 6.25], [5.095, 9.998, 10.542], [0.671, 2.4, 7.928], [2.163, 1.921, 17.863], [3.73, 6.478, 6.779], [7.495, 7.1, 5.752], [4.499, 1.073, 10.24], [7.357, 3.101, 6.393], [4.79, 6.014, 18.415], [2.254, 8.248, 19.759], [7.357, 6.538, 23.936], [6.407, 6.778, 16.974], [2.394, 7.294, 17.315], [8.505, 1.288, 24.364], [2.974, 4.654, 16.937], [8.831, 3.039, 22.551], [7.934, 2.824, 19.106], [10.314, -0.481, 18.429], [3.255, 4.784, 24.361], [0.858, 3.035, 22.358], [0.818, 8.287, 24.316], [0.872, -0.339, 20.235], [9.11, 1.202, 18.273], [8.506, 8.286, 24.364], [6.189, 3.288, 20.305], [6.106, 3.04, 22.351], [3.902, 8.068, 18.531], [3.782, 1.372, 18.871], [1.087, 6.673, 20.341], [7.358, 3.038, 23.937], [3.261, 8.292, 24.36], [6.065, 8.289, 24.305], [4.697, 8.29, 22.831], [10.017, 1.087, 20.485], [9.949, 8.288, 22.842], [3.26, 1.288, 24.36], [7.474, 4.826, 20.659], [3.577, 3.038, 22.543], [7.839, 8.167, 16.581], [8.082, 1.035, 16.547], [10.321, 8.286, 20.703], [3.581, 6.539, 22.551], [4.806, 8.128, 20.652], [4.696, 1.29, 22.83], [7.36, -0.463, 23.937], [0.816, 1.29, 24.319], [9.948, 1.289, 22.843], [2.11, 3.037, 23.941], [6.16, 9.72, 20.202], [7.598, -0.08, 18.908], [8.83, 6.541, 22.546], [6.06, 4.789, 24.308], [2.11, 6.538, 23.942], [6.107, 6.537, 22.349], [0.859, 6.541, 22.357], [7.174, 5.724, 15.454], [3.58, -0.459, 22.544], [5.371, 1.329, 20.449], [2.549, 0.668, 20.179], [2.115, -0.462, 23.942], [2.442, 7.671, 14.203], [6.306, 6.543, 20.282], [10.221, 3.995, 17.762], [4.478, 3.396, 18.853], [4.902, 7.982, 16.499], [0.813, 4.792, 24.309], [0.138, 1.349, 16.354], [8.503, 4.791, 24.36], [4.694, 4.788, 22.833], [8.994, 4.645, 19.248], [6.064, 1.291, 24.304], [7.488, 8.22, 20.719], [10.249, 4.999, 20.714], [1.031, 5.419, 17.4], [7.667, 6.073, 18.523], [8.833, -0.462, 22.551], [0.859, -0.463, 22.362], [6.108, -0.463, 22.351], [1.594, 8.361, 15.806], [9.944, 4.791, 22.836], [6.746, 2.412, 10.579], [6.794, 1.64, 12.729], [2.238, 10.14, 16.449], [3.056, 5.338, 14.499], [4.891, 5.765, 13.26], [8.988, 7.266, 14.861], [4.912, 0.746, 14.425], [2.598, 1.91, 15.252], [10.478, 9.089, 14.795], [6.218, 10.104, 16.601], [4.989, 4.89, 20.758], [0.337, 6.568, 15.908], [10.402, 6.504, 18.679], [9.346, 0.712, 14.519], [6.859, 3.956, 14.077], [7.154, 9.96, 14.188], [1.226, 8.623, 12.277], [0.006, 3.365, 11.798], [8.809, 8.301, 18.846], [4.593, 10.003, 18.631]]}, "notes_on_the_results": {"known_limit": "Where our DFT code holds a lanthanide's 4f shell in the core, it uses pslibrary's PAW files with an added f projector. That projector was set by agreement with VASP, so a repeat in VASP isn't wholly independent. "}, "run_times": ["melt and quench of 2 cells with the learned potential PET-MAD, 64 runs (164 atoms): 2,078 to 4,706 s each on 4 vCPUs (AMD EPYC, Intel Xeon).", "r²SCAN relaxation in our DFT code, 128 runs (164 atoms): 149 to 1,070 s each on 16 vCPUs (AMD EPYC, Intel Xeon).", "HSE06 single point in our DFT code, 4 runs (164 atoms): 526 to 915 s each on 16 vCPUs (AMD EPYC, Intel Xeon)."]}